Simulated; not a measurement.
{"formula": "TlCl", "space_group": "Pm-3m", "property": "the electronic and static permittivities, Born charges and optical vibrations at Γ", "method": {"name": "the dielectric response, starting from the crystal as relaxed in HSE06+D3", "program": "our DFT code", "run_in": "HSE06+D3", "as_run": ["Our DFT code calculated the response to a field and the vibrations at Γ by perturbation theory in HSE06+D3, for the relaxed crystal."], "by_quantity": ["birefringence: HSE06+D3, of the electrons alone, at long wavelengths; in size", "refractive index: HSE06+D3, of the electrons alone, at long wavelengths"], "in_general": "Perturbation theory gives the electronic permittivity and, except in most magnets, the Born charges. Where it can't take the ground state's functional, another stands in. Harmonic vibrations give the ions' part. Against measurements, r²SCAN's electronic permittivity was typically 5% off (HSE06's 2%), at worst 31% high or 66% low, and the top frequency 3%. Across 120 crystals, r²SCAN's static permittivity was typically 4% off below 20, and 21% above. Our DFT code gives the electrons' response and force constants. A repeat uses VASP. Our own scripts take slopes where runs give only forces or Berry phases, impose symmetry and sum rules, find the modes, and apply Gonze and Lee's formulas."}, "notes": ["Our DFT code calculated the response to a field and the vibrations at Γ by perturbation theory in HSE06+D3, for the relaxed crystal."], "caution": "Some of these results are doubtful; see the notes after them.", "values": {"electronic_permittivity": 4.96, "static_permittivity": 45.4, "refractive_index": 2.227, "birefringence": 0, "lowest_optical_vibration_at_Γ_in_cm⁻¹": 56, "highest_vibration_at_Γ_without_the_longitudinal_shift_in_cm⁻¹": 56, "highest_vibration_at_Γ_with_the_longitudinal_shift_in_cm⁻¹": 169}, "structure": {"cell": {"a": 3.794}, "sites": [["Tl", "1a", 0, 0, 0], ["Cl", "1b", 0.5, 0.5, 0.5]], "relaxed_in": "HSE06+D3", "starting_structure": "a measured one from the Crystallography Open Database"}, "notes_on_the_results": {"notes": ["Electronic permittivity ε∞, with the ions held: 4.96. Well below the gap and above the vibrations, the mean gives a refractive index of 2.227.", "Born charges in e, as means over directions: Tl +2.05, Cl −2.05.", "Static permittivity, with the ions free and the cell held: 45.4. The ions' part comes from the vibration at 56 cm⁻¹, whose kinetic energy is 85% Cl and 15% Tl.", "Optical vibrations at Γ, without the longitudinal shift, in cm⁻¹: 56* (×3). Those marked * are infrared-active. With the field that a long polar wave brings, the highest frequency in any direction is 169 cm⁻¹."], "on_the_method": {"caveats": ["D3's coefficients change steeply with this crystal's size, which may have given it a false cell, energy, modulus or magnetic order."]}}, "run_times": {"this_calculation": ["Our DFT code, HSE06+D3 DFPT Γ-point phonons with their ground state (2 atoms, 256 k-points): 20 s on 16 vCPUs (Intel Xeon).", "Our DFT code, HSE06 single point (2 atoms, 5×5×5 k-mesh): 12 s on 16 vCPUs (Intel Xeon).", "Our DFT code, HSE06 DFPT permittivity and Born charges with their ground state (2 atoms, 5×5×5 k-mesh, 6×6×6 k-mesh for the field's response in a reduced basis, 4×4×4 k-mesh for the exact exchange in that response): 47 s on 16 vCPUs (Intel Xeon).", "Together these used 21 vCPU-minutes."]}}